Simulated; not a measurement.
{"formula": "FeCo", "space_group": "Fd-3m", "property": "phonon spectrum", "method": {"name": "harmonic phonons by finite displacements in r²SCAN", "program": "The DFT code for the forces and phonopy 4.13 for the interpolation, with our own scripts for the force constants and sums", "known_error": "In our tests on crystals that r²SCAN makes magnetic metals, the highest optical frequency at Γ, without any longitudinal shift, was typically 4% from the measured one and at worst 19% (12 crystals), but it gave a stable ferromagnet (hcp Co) a large imaginary mode in two programs."}, "notes": ["The force constants are from frozen waves at 6 distinct wavevectors, on a superlattice that is at least 11 Å across.", "The electrons are smeared by 0.15 eV, which weakens any anomaly that comes from the Fermi surface.", "The sums over the modes are given whether or not the crystal survives to each temperature, and leave out anharmonicity, thermal expansion, the electrons' part and the spins' part.", "The k-points can move a metal's low modes far: in our tests a denser mesh raised one by half in one metal, and made a large imaginary one real in another.", "An instability that the Fermi surface causes between the calculated wavevectors could be missed, as could a weak one to a uniform strain.", "The Debye temperature is that of a Debye spectrum with the same mean frequency, and can lie far from the usual one, which rests on the sound waves.", "The dispersion's lines are in the reciprocal axes of the conventional cell, and run from Γ up to the wave that doubles the primitive cell. A point with * is interpolated, which is least sure for the lowest branches, and can make a real mode imaginary.", "The remaining notes are on the crystal's structure and ground state.", "r²SCAN puts the magnetic metals Cr, Fe and Co too low in energy beside many of their compounds, so one that has been made can seem unstable, most of all where that element is among its competing phases.", "r²SCAN can give a metal moments that are too large, or that the real one lacks, and can choose the wrong order."], "values": {"has_imaginary_modes": false, "highest_frequency_cm-1": 316, "optical_frequencies_at_gamma_cm-1": [235, 235, 235, 248, 248, 248, 271, 271, 271], "frequencies_at_zone_boundary_cm-1": {"L": [164, 164, 169, 169, 226, 233, 243, 262, 263, 263, 293, 293], "X": [177, 177, 192, 192, 208, 208, 213, 213, 279, 279, 316, 316]}, "dispersion_cm-1": {"(ζ, 0, 0)": {"ζ = 0": [0, 0, 0, 235, 235, 235, 248, 248, 248, 271, 271, 271], "ζ = 1/4*": [61, 61, 87, 223, 223, 236, 245, 250, 250, 280, 284, 284], "ζ = 1/2": [117, 117, 166, 203, 203, 223, 232, 253, 253, 300, 301, 301], "ζ = 3/4*": [166, 166, 185, 185, 201, 209, 231, 241, 241, 304, 312, 312], "ζ = 1": [177, 177, 192, 192, 208, 208, 213, 213, 279, 279, 316, 316]}, "(ζ, ζ, 0)": {"ζ = 0": [0, 0, 0, 235, 235, 235, 248, 248, 248, 271, 271, 271], "ζ = 1/4*": [63, 84, 133, 213, 214, 239, 246, 250, 259, 280, 286, 288], "ζ = 1/2": [119, 151, 190, 191, 232, 233, 234, 236, 257, 286, 289, 290], "ζ = 3/4*": [162, 184, 197, 200, 206, 209, 214, 219, 278, 281, 302, 304], "ζ = 1": [177, 177, 192, 192, 208, 208, 213, 213, 279, 279, 316, 316]}, "(ζ, ζ, ζ)": {"ζ = 0": [0, 0, 0, 235, 235, 235, 248, 248, 248, 271, 271, 271], "ζ = 1/8*": [45, 45, 86, 223, 232, 232, 250, 250, 251, 277, 277, 281], "ζ = 1/4*": [88, 88, 161, 208, 218, 218, 256, 256, 257, 283, 287, 287], "ζ = 3/8*": [130, 130, 196, 196, 211, 217, 251, 261, 261, 273, 292, 292], "ζ = 1/2": [164, 164, 169, 169, 226, 233, 243, 262, 263, 263, 293, 293]}}, "density_of_states": {"bin_width_cm-1": 20, "percent_of_modes": [0, 0, 0, 1, 1, 2, 3, 4, 7, 13, 15, 12, 14, 5, 17, 6]}, "mean_frequency_cm-1": 226, "mean_frequency_by_element_cm-1": {"Fe": 233, "Co": 218}, "debye_temperature_of_the_mean_frequency_K": 433, "widest_gap_cm-1": 0, "zero_point_energy_meV_per_atom": 42.0, "vibrational_free_energy_meV_per_atom": {"50 K": 42, "100 K": 40, "200 K": 29, "298 K": 8, "600 K": -99, "1000 K": -299}, "vibrational_entropy_J_per_K_mol_atoms": {"50 K": 0.8, "100 K": 5.3, "200 K": 16.4, "298 K": 24.9, "600 K": 41.4, "1000 K": 54.0}, "isochoric_heat_capacity_J_per_K_mol_atoms": {"50 K": 2.6, "100 K": 11.3, "200 K": 20.0, "298 K": 22.5, "600 K": 24.3, "1000 K": 24.7}, "isochoric_specific_heat_at_298_K_J_per_g_K": 0.392, "mean_on_site_force_constant_N_per_m": {"Fe": 190, "Co": 174}, "rms_displacement_along_one_axis_at_298_K_Å": {"Fe": 0.06, "Co": 0.061}, "rms_displacement_along_one_axis_at_0_K_Å": {"Fe": 0.038, "Co": 0.038}}, "structure": {"origin_choice": 2, "cell": {"a": 5.663}, "sites": [["Fe", "8a", 0.125, 0.125, 0.125], ["Co", "8b", 0.375, 0.375, 0.375]], "relaxed_in": "r²SCAN", "starting_structure": "an ordered model of a disordered alloy, made by putting other elements into a structure from the Materials Project or the Crystallography Open Database and relaxing it with the learned potential PET-OMat"}, "ground_state": {"method": "r²SCAN", "program": "dft", "energy_above_hull_meV_per_atom": 120, "magnetic_order": "ferromagnetic"}, "notes_on_the_results": {"notes": ["The zone's boundary is listed only where a wave doubles the cell. The softest mode there has 83% of its kinetic energy on Fe and 17% on Co, and moves the atoms mostly across the wavevector. Fe moves furthest.", "The spectrum has no gap wider than 6 cm⁻¹.", "The forces are those of its calculated ferromagnetic order at 0 K.", "The remaining notes are on the crystal's structure and ground state.", "The crystal lies 120 meV per atom above another structure of this formula, a measured one (COD 9004229) in space group Pm-3m."]}, "run_times": {"this_property": ["r²SCAN single point (4 atoms, 3,456 k-points, spin-polarised): 15 s on 4 vCPUs (AMD EPYC).", "r²SCAN single point, 9 runs (spin-polarised): from 36 s (4 atoms, 3,456 k-points) to 4.0 min (16 atoms, 864 k-points) on 16 vCPUs (AMD EPYC), summing to 20 min.", "phonopy, phonon spectrum and thermal properties from given force constants (4 atoms): 2 s on 4 vCPUs (Intel Xeon).", "phonopy, phonon density of states from given force constants (4 atoms): 3 s on 4 vCPUs (Intel Xeon).", "phonopy, phonon dispersion from given force constants (4 atoms): 2 s on 4 vCPUs (Intel Xeon).", "Together these used 5.5 vCPU-hours."]}}